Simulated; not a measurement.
{"formula": "Sr3CaMg3", "space_group": "Cmmm", "property": "electric field gradients and quadrupole couplings", "method": {"name": "r²SCAN", "program": "dft", "known_error": "In our tests on 74 crystals, 83 quadrupole couplings of various elements lay typically 10% from the measured ones, and within 25% four times in five, though small ones can be far off."}, "caution": "Some of these results are doubtful; see the notes after them.", "structure": {"cell": {"a": 11.103, "b": 12.29, "c": 8.11}, "sites": [["Sr", "4g", 0.2722, 0, 0], ["Sr", "4h", 0.2853, 0, 0.5], ["Sr", "4i", 0, 0.2302, 0], ["Ca", "4j", 0, 0.2275, 0.5], ["Mg", "4k", 0, 0, 0.2669], ["Mg", "8m", 0.25, 0.25, 0.2654]], "relaxed_in": "r²SCAN", "starting_structure": "a calculated one from the Alexandria database"}, "values": {"sites": null}, "ground_state": {"method": "r²SCAN", "program": "dft", "energy_above_hull_meV_per_atom": 93, "magnetic_order": "none"}, "notes_on_the_results": {"notes": ["The gradients are for atoms at rest. Vzz is the tensor's principal value of largest size, in 10²¹ V/m², and η its asymmetry. C_Q is the size of eQVzz/h, for ²⁵Mg, which has spin 5/2 and Q = +199 mb (Stone, IAEA, INDC(NDS)-0833, 2021). A site's number counts its element's sites in the structure's order. None is given as a value, since a gradient at Mg didn't settle.", "The gradient at Mg1 didn't settle, since its Vzz of about −0.25 changes by 0.06 on a coarser mesh of k-points.", "At Mg2, Vzz = +0.48 at 40° to its shortest bond (to Ca) and η = 0.56, so ²⁵Mg has C_Q = 2.29 MHz and its highest NQR line at 0.653 MHz. A coarser mesh of k-points changes it by 7%.", "Vzz at other sites: Sr1 −2.15, Sr2 −2.95, Sr3 +2.27, Ca +0.64 (with η = 0.94, so of unsure sign).", "At another element's site that isn't called unsure, a coarser mesh of k-points may change the gradient by up to a quarter, or by 0.04 × 10²¹ V/m² where it is small."]}, "run_times": {"this_property": ["r²SCAN single point with electric field gradients, 2 runs (14 atoms): 13 s (150 k-points) and 19 s (360 k-points) on 16 vCPUs (AMD EPYC)."]}}